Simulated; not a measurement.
{"formula": "BiGaCr2S6", "space_group": "P2_1/m", "property": "magnetic ground state among collinear orders", "method": {"name": "r²SCAN", "program": "dft", "known_error": "On insulators without a U in our tests, it told rightly whether a magnet has a net moment or is an antiferromagnet in 124 of 135, missed measured ordered moments by 0.4 μB on average, and gave an order to 9 of 22 that really have none. Its competing phases and elements may have used one too. Put on one zero, their energies agreed within 0.13 meV per atom in nine of ten, but about one magnetic run in fifty ended in another state."}, "notes": ["The moments are spins alone, and a site's is that within a sphere whose radius is about 0.4 of its atom's shortest bond.", "A label such as Cr1 counts that element's sites, in the structure's order.", "The values with spin–orbit coupling rest on a further run, with no atom moved and the spins started along c. All the others leave it out.", "With spin–orbit coupling a gap in r²SCAN is usually too narrow, so it needn't be nearer the real one than the gap without."], "caution": "Some of these results are doubtful; see the notes after them.", "structure": {"cell": {"a": 10.769, "b": 3.654, "c": 11.616, "beta": 115.67}, "sites": [["Bi", "2e", 0.0894, 0.25, 0.3681], ["Ga", "2e", 0.6587, 0.25, 0.9042], ["Cr", "2e", 0.244, 0.25, 0.764], ["Cr", "2e", 0.4569, 0.25, 0.3583], ["S", "2e", 0.0412, 0.25, 0.8035], ["S", "2e", 0.249, 0.25, 0.1498], ["S", "2e", 0.4499, 0.25, 0.7216], ["S", "2e", 0.6396, 0.25, 0.5684], ["S", "2e", 0.649, 0.25, 0.0928], ["S", "2e", 0.8549, 0.25, 0.3911]], "relaxed_in": "r²SCAN", "starting_structure": "a calculated one from the Open Quantum Materials Database"}, "values": {"magnetic_order": "antiferromagnetic", "kind_of_order_is_decided_in_this_method": true, "net_moment_μB_per_formula_unit": 0.0, "site_moments_μB": {"Cr1": [2.76, -2.76], "Cr2": [2.78, -2.78], "S1": [0.04, -0.04], "S3": [0.07, -0.07], "S4": [0.08, -0.08], "S5": [0.05, -0.05], "S6": [0.05, -0.05]}, "with_spin_orbit": {"sizes_of_spin_moments_μB": {"Cr": 2.77}}, "without_it_on_the_same_k_points": {"sizes_of_spin_moments_μB": {"Cr": 2.77}}, "list_of_orders": [{"order": "the ground state's order (spins opposed in none of the Cr2–Cr2 pairs at 3.52 Å, none of the Cr1–Cr2 pairs at 4.44 Å, all of the Cr1–Cr1 pairs at 6.13 Å and none at 6.38 Å)", "energy_meV_per_magnetic_atom": -1.1}, {"order": "parallel spins", "energy_meV_per_magnetic_atom": 0}, {"order": "spins opposed in none of the Cr2–Cr2 pairs at 3.52 Å, none of the Cr1–Cr2 pairs at 4.44 Å, all of the Cr1–Cr1 pairs at 6.13 Å and all at 6.38 Å", "energy_meV_per_magnetic_atom": 0.5}, {"order": "spins opposed in all of the Cr2–Cr2 pairs at 3.52 Å, none of the Cr1–Cr2 pairs at 4.44 Å, all of the Cr1–Cr1 pairs at 6.13 Å and all at 6.38 Å", "energy_meV_per_magnetic_atom": 7.1}]}, "ground_state": {"method": "r²SCAN", "program": "dft", "energy_above_hull_meV_per_atom": 4}, "notes_on_the_results": {"notes": ["By their coarse meshes of k-points, the list's energies can be several meV off.", "Spins are parallel out to 6.07 Å, and opposed in all of the Cr1–Cr1 pairs at 6.13 Å and in none of the Cr2–Cr2 pairs at 6.25 Å.", "This is the lowest state found from 23 collinear starts. The list's distances and energies, per Cr, are from rougher runs with fewer k-points, on the structure relaxed from parallel spins. With the two compared states relaxed and with the full k-points, this state lies 1.2 meV per Cr below parallel spins. The list leaves out further states, from +1.5 up.", "The ground state's band edges weren't searched for again with spin–orbit coupling, so its gap with that may be too wide.", "Without a U, the gap in r²SCAN of a compound with moments on an open d shell can be several times too narrow."]}}